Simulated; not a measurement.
{"formula": "BaSrIr2Si2", "space_group": "P4mm", "property": "Mössbauer parameters", "of": {"nucleus": "193Ir"}, "method": {"name": "r²SCAN+rVV10", "program": "dft", "known_error": "These runs use's own PAW data, which differ from the ground state's."}, "notes": ["Spin–orbit coupling is left out, which can move the gradients at and beside Ir. In our tests it moved some heavy elements' by next to nothing, and Bi's in Bi₂Se₃ by over half."], "values": {"sites": {"Ir": {"isomer_shift_mm_per_s": 0.0, "quadrupole_splitting_mm_per_s": 1.67, "Vzz_1e21_V_per_m2": 10.8, "asymmetry": 0.12, "Vzz_axis": "along c"}}}, "structure": {"cell": {"a": 4.096, "c": 9.261}, "sites": [["Ba", "1a", 0, 0, 0], ["Sr", "1b", 0.5, 0.5, 0.3987], ["Ir", "2c", 0.5, 0, 0.6852], ["Si", "1a", 0, 0, 0.5532], ["Si", "1b", 0.5, 0.5, 0.817]], "relaxed_in": "r²SCAN+rVV10", "starting_structure": "a calculated one from the Open Quantum Materials Database"}, "ground_state": {"method": "r²SCAN+rVV10", "program": "dft", "energy_above_hull_meV_per_atom": 0, "magnetic_order": "none"}, "notes_on_the_results": {"notes": ["The parameters are for atoms at rest. Velocities are for the γ ray of 73 keV. The splitting has the sign of eQVzz, for the ground level's tabulated quadrupole moment Q of +751 mb (Stone, IAEA, INDC(NDS)-0833, 2021).", "By Löwdin's projections in the DFT code, Ir's d orbitals hold 8.10 electrons, and dxy + dx²−y² − (dxz + dyz)/2 − dz² is −0.21, with z along the axis of Vzz. These counts move charge from anions to cations, so they compare only between sites with like neighbours, and to about 0.03 electron. A positive imbalance makes Vzz more positive, but uneven p orbitals, which aren't counted, often outweigh it.", "The isomer shift is against Ir metal, from the density at the nucleus by a straight line that is fitted to the measured shifts of 7 sites. So few sites make the known error itself unsure, and five of them are complex ions, which we calculated in salts of our own choice."]}, "run_times": {"this_property": ["r²SCAN+rVV10 single point with electric field gradients (6 atoms, 2,400 k-points): 33 s on 4 vCPUs (Intel Xeon).", "r²SCAN+rVV10 single point with electric field gradients on a coarser k-mesh as a check (6 atoms, 1,210 k-points): 55 s on 4 vCPUs (Intel Xeon).", "r²SCAN+rVV10 single point (6 atoms, 576 k-points): 26 s on 4 vCPUs (AMD EPYC).", "Together these used 7.6 vCPU-minutes."]}}